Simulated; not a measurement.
{"formula": "C13H11Br2NO3S2", "space_group": "P-1", "property": "spin–orbit splittings at the band edges", "method": {"name": "r²SCAN with spin–orbit coupling", "program": "dft", "known_error": "In our tests on 11 semiconductors with no atom heavier than tellurium, r²SCAN's split-off energies were typically 5% under the measured ones (in Carrier and Wei, arXiv:cond-mat/0403409), while its gaps are usually too narrow, and its spin splittings have had only one test against measurement (Sakano et al., arXiv:1205.3005)."}, "notes": ["The bands, and so the gap, were made self-consistent with spin–orbit coupling, with no atom moved.", "The crystal has an inversion, which with time reversal keeps every level twofold, so no band's spins are split.", "Coordinates of k are in the reciprocal axes of the conventional cell."], "caution": "The crystal's structure or ground state is in some doubt; see the notes after the results.", "structure": {"cell": {"a": 8.968, "b": 9.378, "c": 9.566, "alpha": 71.64, "beta": 81.48, "gamma": 86.62}, "sites": [["C", "2i", 0.0447, 0.2038, 0.4045], ["C", "2i", 0.0853, 0.7338, 0.0808], ["C", "2i", 0.1344, 0.867, 0.0953], ["C", "2i", 0.1427, 0.6839, 0.9615], ["C", "2i", 0.1737, 0.1359, 0.4864], ["C", "2i", 0.253, 0.7677, 0.8541], ["C", "2i", 0.2477, 0.951, 0.984], ["C", "2i", 0.2967, 0.0869, 1.0007], ["C", "2i", 0.3062, 0.8981, 0.8648], ["C", "2i", 0.3076, 0.0867, 0.4001], ["C", "2i", 0.3947, 0.1925, 0.9106], ["C", "2i", 0.4148, 0.6267, 0.2706], ["C", "2i", 0.4293, 0.3202, 0.9581], ["H", "2i", -0.0518, 0.2266, 0.4784], ["H", "2i", -0.0129, 0.8682, 0.6564], ["H", "2i", -0.0122, 0.8747, 0.2701], ["H", "2i", 0.0823, 0.3097, 0.3208], ["H", "2i", 0.1036, 0.5806, 0.9526], ["H", "2i", 0.2475, 0.1114, 0.1013], ["H", "2i", 0.2738, -0.0062, 0.3658], ["H", "2i", 0.3445, 0.1775, 0.2987], ["H", "2i", 0.3919, 0.9603, 0.7793], ["H", "2i", 0.3983, 0.0497, 0.4675], ["H", "2i", 0.4236, 0.4977, 0.126], ["O", "2i", 0.0833, 0.9196, 0.2076], ["O", "2i", 0.1706, 0.1194, 0.6192], ["O", "2i", 0.3704, 0.3482, 0.0713], ["N", "2i", 0.4614, 0.5924, 0.143], ["S", "2i", 0.2966, 0.5294, 0.4111], ["S", "2i", 0.4946, 0.2108, 0.7347], ["Br", "2i", 0.0612, 0.3842, 0.7718], ["Br", "2i", 0.3262, 0.7013, 0.6881]], "relaxed_in": "r²SCAN+rVV10", "starting_structure": "a measured one from the Crystallography Open Database"}, "values": {"r²SCAN_gap_without_the_coupling_eV": 1.87, "r²SCAN_gap_with_the_coupling_eV": 1.86, "valence_top_at": "zone-boundary point k = (0, 0.5, 0)", "conduction_bottom_at": "near k = (0.33, 0.5, 0.5)", "valence_spin_splitting_meV": 0, "valence_spin_splitting_coefficient_α_eV_Å": 0, "conduction_spin_splitting_meV": 0, "conduction_spin_splitting_coefficient_α_eV_Å": 0}, "ground_state": {"method": "r²SCAN+rVV10", "program": "dft", "energy_above_hull_meV_per_atom": 264, "magnetic_order": "none"}, "notes_on_the_results": {"notes": ["Without the coupling, neither edge is a threefold level that lies clear of the other bands, so no split-off energy is given.", "The remaining notes are on the crystal's structure and ground state.", "In our tests on crystals of molecules, so narrow a gap in r²SCAN+rVV10 was typically 25 to 40% narrower than HSE06's, which may itself be too narrow."]}, "run_times": {"this_property": ["r²SCAN single point, 2 runs (64 atoms): 20 s (18 k-points) and 35 s (60 k-points) on 16 vCPUs (Intel Xeon).", "r²SCAN single point with band energies, 3 runs (64 atoms, 18 k-points): from 14 s (bands at 38 k-points) to 32 s (bands at 15 k-points) on 16 vCPUs, summing to 66 s.", "r²SCAN+SOC single point with band energies (64 atoms, 18 k-points, with a search for the band edges over many further k-points): 49 s on 16 vCPUs (Intel Xeon).", "Together these used 45 vCPU-minutes."]}}